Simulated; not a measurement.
{"formula": "OsSbTe", "space_group": "P2_1/c", "property": "effective masses", "method": {"name": "r²SCAN without spin–orbit coupling or phonons, as the bare bands' conductivity masses, averaged over each edge's carriers at 300 K", "program": "The DFT code and BoltzTraP2 26.3.1", "known_error": "We have no test on the edges of a gap that may lie between d levels, whose masses depend strongly on the functional."}, "notes": ["A carrier's mass is the harmonic mean over directions.", "The distance to the next band is the least at one k-point, among the states within 0.1 eV of the edge.", "Spin–orbit coupling on its heavy atoms can change the masses markedly.", "Coordinates of k are in the reciprocal axes of the conventional cell."], "caution": "The crystal's structure or ground state is in some doubt; see the notes after the results.", "structure": {"cell": {"a": 6.663, "b": 6.564, "c": 6.734, "beta": 113.63}, "sites": [["Os", "4e", 0.2238, 0.0009, 0.2051], ["Sb", "4e", 0.3598, 0.1391, 0.6154], ["Te", "4e", 0.1534, 0.6345, 0.318]], "relaxed_in": "r²SCAN", "starting_structure": "a calculated one from the Materials Project"}, "values": {"electron_mass_mₑ": 1.4, "electron_masses_by_direction_mₑ": {"at 3° from the normal to the bc plane": 0.95, "at 3° from c": 1.7, "along b": 2.1}, "electron_density_of_states_mass_mₑ": 1.4, "effective_density_of_conduction_states_at_300_K_per_cm3": 4.1e+19, "conduction_bottom_at": "Γ", "distance_to_the_next_conduction_band_eV": 0.58, "hole_mass_mₑ": 1.3, "hole_masses_by_direction_mₑ": {"at 2° from a": 0.93, "along b": 1.5, "at 2° from the normal to the ab plane": 2.1}, "hole_density_of_states_mass_mₑ": 2.4, "effective_density_of_valence_states_at_300_K_per_cm3": 9.4e+19, "valence_top_at": "near k = (0.49, 0, −0.17)", "distance_to_the_next_valence_band_eV": 0.14}, "ground_state": {"method": "r²SCAN", "program": "dft", "energy_above_hull_meV_per_atom": 0, "magnetic_order": "none"}, "notes_on_the_results": {"notes": ["The valence band comes within 0.02 eV of its top at the zone-boundary point k = (0.5, 0, 0) too.", "The remaining notes are on the crystal's structure and ground state.", "Without spin–orbit coupling, a narrow gap in r²SCAN of a compound of Sb, Te, Hg or Tl can be too wide as well as too narrow."]}, "run_times": {"this_property": ["r²SCAN single point with band energies, 6 runs (12 atoms, 96 k-points): from 13 s (bands at 65 k-points) to 55 s (bands at 320 k-points) on 16 vCPUs, summing to 2.5 min.", "r²SCAN single point with band energies (12 atoms, 96 k-points, bands at 1 k-point): 13 s on 4 vCPUs (AMD EPYC).", "BoltzTraP2, band interpolation and Boltzmann transport (12 atoms, 8 bands, 735 irreducible k-points): 24 s on 4 vCPUs (Intel Xeon).", "Together these used 43 vCPU-minutes."]}}